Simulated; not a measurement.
{"formula": "Cs2LiScCl6", "space_group": "R-3m", "property": "electric field gradients and quadrupole couplings", "method": {"name": "r²SCAN+rVV10", "program": "dft", "known_error": "In our tests on 74 crystals, 83 quadrupole couplings of various elements lay typically 10% from the measured ones, and within 25% four times in five, though small ones can be far off."}, "notes": ["The gradients are for atoms at rest. Vzz is the tensor's principal value of largest size. A coupling is the size of eQVzz/h, for the isotope's tabulated quadrupole moment Q (Stone, IAEA, INDC(NDS)-0833, 2021). A site's number counts its element's sites in the structure's order.", "The remaining notes are on the crystal's structure and ground state.", "The gap of a halide in r²SCAN+rVV10 is typically 25 to 35% too narrow, by our tests."], "structure": {"cell": {"a": 7.224, "c": 35.647}, "sites": [["Cs", "6c", 0, 0, 0.1261], ["Cs", "6c", 0, 0, 0.2893], ["Li", "6c", 0, 0, 0.4109], ["Sc", "3a", 0, 0, 0], ["Sc", "3b", 0, 0, 0.5], ["Cl", "18h", 0.1588, 0.8412, 0.4583], ["Cl", "18h", 0.1627, 0.8373, 0.0401]], "relaxed_in": "r²SCAN+rVV10", "starting_structure": "a measured one from the Crystallography Open Database"}, "values": {"sites": {"Cs1": {"Vzz_1e21_V_per_m2": 1.16, "asymmetry": 0.0, "isotope": "133Cs", "quadrupole_coupling_size_MHz": 0.097, "highest_NQR_line_MHz": 0.021}, "Cs2": {"Vzz_1e21_V_per_m2": 1.21, "asymmetry": 0.0, "isotope": "133Cs", "quadrupole_coupling_size_MHz": 0.1, "highest_NQR_line_MHz": 0.021}, "Li": {"Vzz_1e21_V_per_m2": 0.019, "asymmetry": 0.0, "isotope": "7Li", "quadrupole_coupling_size_MHz": 0.019, "highest_NQR_line_MHz": 0.009}, "Sc1": {"Vzz_1e21_V_per_m2": 0.158, "asymmetry": 0.0, "isotope": "45Sc", "quadrupole_coupling_size_MHz": 0.842, "highest_NQR_line_MHz": 0.18}, "Sc2": {"Vzz_1e21_V_per_m2": -0.59, "asymmetry": 0.0, "isotope": "45Sc", "quadrupole_coupling_size_MHz": 3.14, "highest_NQR_line_MHz": 0.673}, "Cl1": {"Vzz_1e21_V_per_m2": 4.06, "asymmetry": 0.62, "Vzz_axis": "towards a neighbouring Sc", "isotope": "35Cl", "quadrupole_coupling_size_MHz": 8.03, "highest_NQR_line_MHz": 4.27}, "Cl2": {"Vzz_1e21_V_per_m2": 6.26, "asymmetry": 0.01, "Vzz_axis": "along its bonds to Li and Sc", "isotope": "35Cl", "quadrupole_coupling_size_MHz": 12.4, "highest_NQR_line_MHz": 6.18}}}, "ground_state": {"method": "r²SCAN+rVV10", "program": "dft", "energy_above_hull_meV_per_atom": 0, "magnetic_order": "none"}, "notes_on_the_results": {"notes": ["By Löwdin's projections, Cl1's p orbital along the axis of Vzz holds 1.78 electrons, and the two across it 1.85 each on average; Cl2's p orbital along the axis of Vzz holds 1.79 electrons, and the two across it 1.86 each on average. These counts move charge from anions to cations, so they compare only between sites with like neighbours, and to about 0.03 electron. In our tests an imbalance of under 0.2 electron followed the gradient poorly."]}, "run_times": {"this_property": ["r²SCAN+rVV10 single point with electric field gradients (20 atoms, 108 k-points): 15 s on 16 vCPUs (AMD EPYC).", "r²SCAN+rVV10 single point (20 atoms, 108 k-points): 15 s on 16 vCPUs (AMD EPYC).", "Together these used 8.0 vCPU-minutes."]}}